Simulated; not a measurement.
{"formula": "AuAlTe2", "space_group": "P4_2/m", "property": "self-trapping of a carrier as a small polaron", "of": {"carrier": "electron"}, "method": {"name": "r²SCAN+rVV10 supercell at one k-point, searched from several distortions in PBEsol, with the carrier's self-interaction avoided by taking its energy from an orbital of the distorted, neutral cell and its forces from a run with a twentieth of it, and corrected for the cell's size", "program": "VASP 6.6.1, with our DFT code for the permittivities, and pydefect 0.10.1 for the correction", "known_error": "In 34 cases in oxides and halides, of which only three were free holes, it agreed with measurement on whether a carrier traps itself."}, "notes": ["A starting distortion around a single atom was calculated for Al and Au, and for no other element.", "The values leave out spin–orbit coupling.", "The remaining notes are on the crystal's structure and ground state.", "The gap in r²SCAN+rVV10 is typically 20 to 30% too narrow, by our tests."], "structure": {"cell": {"a": 6.32, "c": 6.654}, "sites": [["Au", "2c", 0, 0.5, 0], ["Al", "2e", 0, 0, 0.25], ["Te", "4j", 0.2675, 0.19, 0]], "relaxed_in": "r²SCAN+rVV10", "starting_structure": "a calculated one from the Alexandria database"}, "values": {"trapping_energy_eV": 0.0}, "ground_state": {"method": "r²SCAN+rVV10", "program": "our DFT code", "energy_above_hull_meV_per_atom": 64, "magnetic_order": "none"}, "notes_on_the_results": {"notes": ["The supercell has 48 atoms, and its images lie 11.1 Å apart. In that cell, at one mean-value k-point, away from Γ, VASP relaxed three starting distortions with PBEsol, in which none bound the electron, and then the likeliest of them with r²SCAN+rVV10. In r²SCAN+rVV10, at that k-point, the undistorted cell's lowest empty orbital is 46% on Al, 45% on Te and 10% on Au, counting only what lies within spheres about the atoms, which would miss much of it if it is s-like.", "No self-trapped electron was found. Held on a single Al (one with 4 Te neighbours), it costs 0.48 eV more than a free electron at the conduction-band bottom, and is on the verge of spreading out. So the trapping energy is given as 0. A large polaron, wider than the cell, isn't ruled out.", "The remaining notes are on the crystal's structure and ground state.", "Another structure of this formula, one from OQMD in space group Ibam, lies 56 meV per atom below the crystal."]}, "run_times": {"this_property": ["Our DFT code, r²SCAN single point, 2 runs (8 atoms): 6 s (36 k-points) and 13 s (144 k-points) on 4 vCPUs (AMD EPYC).", "Our DFT code, r²SCAN single point with band energies, 4 runs (8 atoms, 36 k-points): from 7 s (bands at 15 k-points) to 14 s (bands at 54 k-points) on 4 vCPUs (AMD EPYC), summing to 40 s.", "Our DFT code, r²SCAN DFPT Γ-point phonons, permittivity and Born charges with their ground state (8 atoms, 54 k-points, further k-points of its own for the field's response): 28 s on 16 vCPUs (AMD EPYC).", "pydefect, finite-size charge corrections, 2 runs: 2 to 4 s each on 4 vCPUs (AMD EPYC)."]}}